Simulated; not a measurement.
{"title": "Infrared bands before and after a step. First ligand exchange, on α-cristobalite SiO₂(101) with 4.9 single silanols per nm²: Si(nPr)(OMe)₃ binds at O–H and loses nPr as C₃H₈", "sort": "first ligand exchange", "process": "Steps of this sort occur in an inhibitor's adsorption for area-selective deposition. These molecules and this surface are one of many combinations that were calculated for comparison, and need not be a working process.", "equation": "O–H* + Si(nPr)(OMe)₃ → O–Si(OMe)₃* + C₃H₈", "notation": "A star marks what is bound to the surface. nPr is propyl and OMe is methoxo.", "surface": "α-cristobalite SiO₂(101) with 4.9 single silanols per nm²", "molecules": ["Si(nPr)(OMe)₃, trimethoxy(propyl)silane", "C₃H₈, propane"], "series": [{"series": "on several surfaces: Si(nPr)(OMe)₃ binds at X–H and loses nPr as C₃H₈", "what_changes": "the surface", "here": "α-cristobalite SiO₂(101) with 4.9 single silanols per nm²"}, {"series": "on α-cristobalite SiO₂(101) with 4.9 single silanols per nm²: Si(OMe)₃L binds at O–H and loses L as HL", "what_changes": "the ligand L", "here": "nPr"}, {"series": "on α-cristobalite SiO₂(101) with 4.9 single silanols per nm²: a precursor of Si binds at O–H and loses nPr as C₃H₈", "what_changes": "the rest of the precursor", "here": "Si(nPr)(OMe)₃"}, {"series": "on α-cristobalite SiO₂(101) with 4.9 single silanols per nm²: Si(nPr)(OMe)₃ binds at O–H and loses L as HL", "what_changes": "which ligand L reacts", "here": "nPr"}], "method": {"structures": "The slab was cut from the bulk crystal, with two sheets of tetrahedra. Its lowest layers are held at the bulk's places, and their cut bonds are capped with H. Its top was annealed with the learned potential PET-MAD-S 1.6, and r²SCAN+rVV10 then chose among several forms. The cell has r²SCAN+rVV10's own lattice constants. A learned potential (or in a few steps a rule) proposed the step's product, and r²SCAN+rVV10 in our DFT code relaxed it and the surface before the step. Lower forms may exist. The periodic cell is 12.86 by 12.86 Å at 99°, with about 10 Å of vacuum along z. For this record each method relaxed all but the 40 held atoms again, in that same cell, by our quasi-Newton optimiser on VASP's forces, to 0.015 eV/Å unless a doubt says otherwise.", "dft": "Plane-wave PAW DFT in VASP 6.6.1, with a cutoff of 520 eV, the Γ point alone, Gaussian smearing of 0.01 eV, a dipole correction, and no spin unless a note says so. A value is r²SCAN+rVV10's unless it names another method.", "vibrations": "Each method's force constants are from central differences of its forces, at ±0.03 Å, or ±0.015 Å for an H on C, N, O, F or another H. Only the atoms whose positions are listed move: the added and the reacting groups, some other groups whose bond to H the step stretches, shortens or turns, and some of the atoms that hold them. The others are held in place, and atoms that a translation of the slab relates share their constants.", "bands": "A band gathers nearby modes with one assignment, and gives their summed intensity and their mean wavenumber, weighted by the intensities of r²SCAN+rVV10's modes. Another method's modes, and those with every moving H replaced by D, are matched by overlap, and left out where that is poor. Modes under 300 cm⁻¹ aren't given, nor the slab's own, nor most that are dark because like groups move out of phase. A band's coupling is the kinetic energy that the held neighbours would have as free masses, as a share of its own. It's stated from 4%, where the band is less sure, and the band is left out from 8%, or from 30% for a ligand's own motion. Some that are given still lie among the slab's own phonons, and would mix with them.", "assignments": "Our code makes the assignments, by each bond's share of the potential energy and the bends' kinetic energies. Shares are rough for bends, and for bonds in a ring or a bridge, so a name with a share under half is unsure too. “On” lists a group's bonded neighbours, and a dash says nothing of a bond's order. Symmetric and antisymmetric compare a bridge's bonds to like atoms, and otherwise the like bonds of the atom that is named first. A skeletal bend changes the directions of the named atom's bonds to heavy atoms. Its share is scaled down above 1100 cm⁻¹, where such motion is mostly recoil. A group is called hydrogen-bonded if its H points towards a C, N, O or F within 2.2 Å, and weakly so within 2.6 Å. Those limits are 2.3 and 2.9 Å for a heavier chalcogen or halogen, and 1.8 and 2.05 Å for a hydride. A force constant is the Cartesian one between the bond's two atoms, along the bond, and not a valence one.", "intensities": "An intensity is the usual double-harmonic one, per mole of cells, for only the named directions of the field. The normal one is from the slope of the whole cell's dipole, so it includes the slab's screening, and is that for a field in the vacuum. That slope is found from the forces in fields of ±0.1 V/Å in PBEsol, and otherwise from the displacements. The in-plane one sums both directions, from PBEsol's Born charges by perturbation theory, with no dipole correction. These are rough on so few k-points, and what their sum misses zero by is taken off the slab's own heavy atoms. ", "anharmonicity": "“With anharmonicity” is an estimate for stretches of H, which takes each bond as a Morse oscillator whose exponent is from DFT's forces at ±0.06 Å, with one exponent for all of a carbon's H. It's rough for hydrogen-bonded groups."}, "known_errors": ["Against 27 measured bands of groups on oxides and nitrides, mostly as powders or films, r²SCAN+rVV10's wavenumbers (with anharmonicity for stretches of H, and otherwise harmonic) are a median 1.5% off, or 27 cm⁻¹, with 11 too high. 25 are within 6%, and the worst is 9% off. Of 24 differences of 20 cm⁻¹ or more between like bands, 19 have the right sign, and their median error is 60%. 2 more measured bands couldn't be matched with a calculated one. 1 hadn't finished, and couldn't turn the verdict. That missed our marks, which were a median of 2.5%, nine in ten within 6%, four signs in five, and differences to 50%.", "Intensities weren't checked on surfaces. In 21 measured bands of 8 small gases, r²SCAN+rVV10's are a median 18% off, and lie between 0.7 and 1.6 times the measured ones, which are themselves unsure by 10 to 20%.", "The former's intensities of over 10 km/mol changed by a median of under 1% (at most 87%).", "The former's intensities of over 10 km/mol changed by a median 3% (at most 25%).", "Wavenumbers are unscaled, and are for this one structure at rest, with its periodic images moving in phase. Overtones, Fermi resonances, line widths, temperature, other conformers and sites, and coupling to groups that are held are all left out."], "before_the_step": {"moving_atoms": "Si₅H₅O₅", "modes_given": "15 of 45", "bands": [{"assignment": "O–H stretch of weakly hydrogen-bonded OH on Si", "at": "O105 O106", "modes": 2, "harmonic_per_cm": {"r²SCAN+rVV10": 3773, "rev-vdW-DF2": 3623, "PBEsol": 3589}, "with_anharmonicity_per_cm": 3582, "harmonic_with_D_per_cm": 2748, "bond_Å": {"r²SCAN+rVV10": 0.964, "rev-vdW-DF2": 0.976, "PBEsol": 0.979}, "force_constant_eV_per_Å2": 48.9, "hydrogen_bond": "2.55 Å from H to O"}, {"assignment": "O–H stretch of weakly hydrogen-bonded OH on Si", "at": "O97 O98 O100", "modes": 3, "harmonic_per_cm": {"r²SCAN+rVV10": 3696, "rev-vdW-DF2": 3539, "PBEsol": 3491}, "with_anharmonicity_per_cm": 3499, "harmonic_with_D_per_cm": 2692, "bond_Å": {"r²SCAN+rVV10": 0.968, "rev-vdW-DF2": 0.981, "PBEsol": 0.985}, "force_constant_eV_per_Å2": 47.1, "hydrogen_bond": "2.30 Å from H to O"}, {"assignment": "bend of OH on Si", "at": "O97 O98 O100", "share_percent": 62, "mixed_with": "Si–O stretch of OH on Si (21%); motion of the slab's own bonds (17%)", "modes": 3, "harmonic_per_cm": {"r²SCAN+rVV10": 983, "rev-vdW-DF2": 976, "PBEsol": 991}, "normal_intensity_km_per_mol": {"r²SCAN+rVV10": 8.2, "rev-vdW-DF2": 33, "PBEsol": 37}}, {"assignment": "Si–O stretch of OH on Si", "at": "O97 O98 O100 O105 O106", "share_percent": 57, "mixed_with": "bend of OH on Si (24%); motion of the slab's own bonds (19%)", "modes": 7, "harmonic_per_cm": {"r²SCAN+rVV10": 918, "rev-vdW-DF2": 896, "PBEsol": 907}, "range_per_cm": [889, 956], "by_field_per_cm": {"normal": 927, "in_plane": 911}, "harmonic_with_D_per_cm": 879, "bond_Å": {"r²SCAN+rVV10": 1.63, "rev-vdW-DF2": 1.645, "PBEsol": 1.642}, "force_constant_eV_per_Å2": 26.3}], "strongest_left_out_for_their_coupling": ["torsion of OH on Si"], "agreement": "rev-vdW-DF2's wavenumbers lie a mean 2.8% below r²SCAN+rVV10's, and it agrees on the order of 2 of 2 pairs of bands 20 to 200 cm⁻¹ apart. PBEsol's wavenumbers lie a mean 2.7% below r²SCAN+rVV10's, and it agrees on the order of 2 of 2 pairs of bands 20 to 200 cm⁻¹ apart.", "positions_Å": "Si73 4.94 7.49 11.13; Si74 1.21 10.66 11.13; Si76 -2.52 13.84 11.13; Si81 4.99 12.28 11.49; Si82 1.27 15.45 11.49; O97 5.18 8.17 12.60; O98 1.45 11.35 12.60; O100 -2.28 14.52 12.60; H101 6.09 8.13 12.93; H102 2.36 11.31 12.93; H104 -1.37 14.48 12.93; O105 4.64 11.54 12.91; O106 0.92 14.72 12.91; H109 5.03 10.68 13.07; H110 1.30 13.85 13.07"}, "after_the_step": {"moving_atoms": "Si₆C₃H₁₃O₈", "modes_given": "44 of 90", "bands": [{"assignment": "O–H stretch of weakly hydrogen-bonded OH on Si", "at": "O97", "modes": 1, "harmonic_per_cm": {"r²SCAN+rVV10": 3725, "rev-vdW-DF2": 3573, "PBEsol": 3547}, "with_anharmonicity_per_cm": 3530, "harmonic_with_D_per_cm": 2713, "bond_Å": {"r²SCAN+rVV10": 0.967, "rev-vdW-DF2": 0.979, "PBEsol": 0.981}, "force_constant_eV_per_Å2": 47.7, "hydrogen_bond": "2.39 Å from H to O"}, {"assignment": "O–H stretch of hydrogen-bonded OH on Si", "at": "O100", "modes": 1, "harmonic_per_cm": {"r²SCAN+rVV10": 3620, "rev-vdW-DF2": 3455, "PBEsol": 3379}, "with_anharmonicity_per_cm": 3411, "harmonic_with_D_per_cm": 2637, "bond_Å": {"r²SCAN+rVV10": 0.972, "rev-vdW-DF2": 0.985, "PBEsol": 0.991}, "force_constant_eV_per_Å2": 45.3, "hydrogen_bond": "2.15 Å from H to O"}, {"assignment": "O–H stretch of hydrogen-bonded OH on Si", "at": "O105", "modes": 1, "harmonic_per_cm": {"r²SCAN+rVV10": 3571, "rev-vdW-DF2": 3431, "PBEsol": 3340}, "with_anharmonicity_per_cm": 3343, "harmonic_with_D_per_cm": 2605, "bond_Å": {"r²SCAN+rVV10": 0.972, "rev-vdW-DF2": 0.984, "PBEsol": 0.99}, "force_constant_eV_per_Å2": 44.3, "hydrogen_bond": "1.86 Å from H to O"}, {"assignment": "O–H stretch of hydrogen-bonded OH on Si", "at": "O106", "modes": 1, "harmonic_per_cm": {"r²SCAN+rVV10": 3337, "rev-vdW-DF2": 3202, "PBEsol": 3108}, "with_anharmonicity_per_cm": 3071, "harmonic_with_D_per_cm": 2436, "bond_Å": {"r²SCAN+rVV10": 0.984, "rev-vdW-DF2": 0.996, "PBEsol": 1.003}, "force_constant_eV_per_Å2": 39.0, "hydrogen_bond": "1.69 Å from H to O"}, {"assignment": "antisymmetric C–H stretch of CH₃ on O", "at": "C124 C129 C134", "modes": 6, "harmonic_per_cm": {"r²SCAN+rVV10": 3109, "rev-vdW-DF2": 3022, "PBEsol": 3035}, "range_per_cm": [3078, 3149], "with_anharmonicity_per_cm": 2979, "harmonic_with_D_per_cm": 2307, "normal_intensity_km_per_mol": {"r²SCAN+rVV10": 31, "rev-vdW-DF2": 27, "PBEsol": 21}, "in_plane_intensity_km_per_mol": {"PBEsol": 37}, "bond_Å": {"r²SCAN+rVV10": 1.091, "rev-vdW-DF2": 1.1, "PBEsol": 1.102}, "force_constant_eV_per_Å2": 30.4}, {"assignment": "symmetric C–H stretch of CH₃ on O", "at": "C124 C129 C134", "modes": 3, "harmonic_per_cm": {"r²SCAN+rVV10": 3015, "rev-vdW-DF2": 2936, "PBEsol": 2945}, "range_per_cm": [3004, 3026], "with_anharmonicity_per_cm": 2886, "harmonic_with_D_per_cm": 2160, "normal_intensity_km_per_mol": {"r²SCAN+rVV10": 36, "rev-vdW-DF2": 34, "PBEsol": 39}, "in_plane_intensity_km_per_mol": {"PBEsol": 100}, "bond_Å": {"r²SCAN+rVV10": 1.092, "rev-vdW-DF2": 1.101, "PBEsol": 1.103}, "force_constant_eV_per_Å2": 30.1}, {"assignment": "antisymmetric deformation of CH₃ on O", "at": "C124 C129 C134", "modes": 6, "harmonic_per_cm": {"r²SCAN+rVV10": 1488, "rev-vdW-DF2": 1444, "PBEsol": 1426}, "range_per_cm": [1480, 1497], "harmonic_with_D_per_cm": 1072, "normal_intensity_km_per_mol": {"r²SCAN+rVV10": 14, "rev-vdW-DF2": 12, "PBEsol": 13}, "in_plane_intensity_km_per_mol": {"PBEsol": 49}}, {"assignment": "umbrella of CH₃ on O", "at": "C124 C129 C134", "modes": 3, "harmonic_per_cm": {"r²SCAN+rVV10": 1474, "rev-vdW-DF2": 1431, "PBEsol": 1411}, "harmonic_with_D_per_cm": 1105, "normal_intensity_km_per_mol": {"r²SCAN+rVV10": 0.7, "rev-vdW-DF2": 2.2, "PBEsol": 6.7}, "in_plane_intensity_km_per_mol": {"PBEsol": 3.1}}, {"assignment": "rock of CH₃ on O", "at": "C124 C129 C134", "modes": 6, "harmonic_per_cm": {"r²SCAN+rVV10": 1204, "rev-vdW-DF2": 1166, "PBEsol": 1161}, "range_per_cm": [1173, 1214], "by_field_per_cm": {"normal": 1192, "in_plane": 1205}, "harmonic_with_D_per_cm": 929, "normal_intensity_km_per_mol": {"r²SCAN+rVV10": 9.0, "rev-vdW-DF2": 7.0, "PBEsol": 73}, "in_plane_intensity_km_per_mol": {"PBEsol": 260}}, {"assignment": "antisymmetric Si–O stretch of O on two Si", "at": "O98", "modes": 1, "harmonic_per_cm": {"r²SCAN+rVV10": 1160, "rev-vdW-DF2": 1117, "PBEsol": 1132}, "harmonic_with_D_per_cm": 1167, "bond_Å": {"r²SCAN+rVV10": 1.612, "rev-vdW-DF2": 1.625, "PBEsol": 1.622}, "force_constant_eV_per_Å2": 26.8}, {"assignment": "O–C stretch of CH₃ on O", "at": "C124 C129 C134", "share_percent": 63, "mixed_with": "Si–O stretch of O on C and Si (15%)", "modes": 3, "harmonic_per_cm": {"r²SCAN+rVV10": 1096, "rev-vdW-DF2": 1063, "PBEsol": 1087}, "range_per_cm": [1087, 1110], "harmonic_with_D_per_cm": 1109, "bond_Å": {"r²SCAN+rVV10": 1.435, "rev-vdW-DF2": 1.443, "PBEsol": 1.433}, "force_constant_eV_per_Å2": 19.8}, {"assignment": "bend of OH on Si", "at": "O106", "modes": 1, "harmonic_per_cm": {"r²SCAN+rVV10": 1049, "rev-vdW-DF2": 1038, "PBEsol": 1052}}, {"assignment": "Si–O stretch of OH on Si", "at": "O105", "share_percent": 65, "mixed_with": "motion of the slab's own bonds (20%)", "modes": 1, "harmonic_per_cm": {"r²SCAN+rVV10": 1007, "rev-vdW-DF2": 982, "PBEsol": 1003}, "harmonic_with_D_per_cm": 975, "bond_Å": {"r²SCAN+rVV10": 1.608, "rev-vdW-DF2": 1.62, "PBEsol": 1.613}, "force_constant_eV_per_Å2": 29.5}, {"assignment": "bend of OH on Si", "at": "O100", "share_percent": 77, "modes": 1, "harmonic_per_cm": {"r²SCAN+rVV10": 1002, "rev-vdW-DF2": 1004, "PBEsol": 1025}, "harmonic_with_D_per_cm": 775}, {"assignment": "Si–O stretch of OH on Si", "at": "O97 O106", "share_percent": 66, "mixed_with": "motion of the slab's own bonds (17%); bend of OH on Si (15%)", "modes": 2, "harmonic_per_cm": {"r²SCAN+rVV10": 962, "rev-vdW-DF2": 936, "PBEsol": 950}, "range_per_cm": [957, 971], "by_field_per_cm": {"normal": 957, "in_plane": 965}, "harmonic_with_D_per_cm": 950, "bond_Å": {"r²SCAN+rVV10": 1.621, "rev-vdW-DF2": 1.634, "PBEsol": 1.63}, "force_constant_eV_per_Å2": 27.4}, {"assignment": "Si–O stretch of OH on Si", "at": "O100", "modes": 1, "harmonic_per_cm": {"r²SCAN+rVV10": 910, "rev-vdW-DF2": 879, "PBEsol": 893}, "harmonic_with_D_per_cm": 913, "bond_Å": {"r²SCAN+rVV10": 1.631, "rev-vdW-DF2": 1.645, "PBEsol": 1.641}, "force_constant_eV_per_Å2": 25.8}, {"assignment": "bend of OH on Si", "at": "O97 O105", "share_percent": 45, "mixed_with": "Si–O stretch of OH on Si (35%)", "modes": 2, "harmonic_per_cm": {"r²SCAN+rVV10": 906, "rev-vdW-DF2": 890, "PBEsol": 908}, "range_per_cm": [892, 923], "by_field_per_cm": {"normal": 922, "in_plane": 892}}, {"assignment": "antisymmetric Si–O stretch of O on C and Si", "at": "O125 O130 O135", "share_percent": 50, "mixed_with": "O–C stretch of CH₃ on O (27%)", "modes": 2, "harmonic_per_cm": {"r²SCAN+rVV10": 848, "rev-vdW-DF2": 817, "PBEsol": 854}, "range_per_cm": [833, 861], "by_field_per_cm": {"normal": 860, "in_plane": 847}, "bond_Å": {"r²SCAN+rVV10": 1.623, "rev-vdW-DF2": 1.637, "PBEsol": 1.634}, "force_constant_eV_per_Å2": 26.0}, {"assignment": "skeletal bend at Si on four O", "at": "Si113", "share_percent": 24, "mixed_with": "Si–O stretch of O on C and Si (24%); torsion of OH on Si (19%)", "modes": 1, "harmonic_per_cm": {"r²SCAN+rVV10": 839}, "normal_intensity_km_per_mol": {"r²SCAN+rVV10": 1.3}}, {"assignment": "symmetric Si–O stretch of O on two Si", "at": "O98", "share_percent": 33, "mixed_with": "symmetric Si–O stretch of O on C and Si (22%); skeletal bend at Si on four O (15%)", "modes": 1, "harmonic_per_cm": {"r²SCAN+rVV10": 780, "rev-vdW-DF2": 756, "PBEsol": 768}, "bond_Å": {"r²SCAN+rVV10": 1.612, "rev-vdW-DF2": 1.626, "PBEsol": 1.622}, "force_constant_eV_per_Å2": 26.7}], "strongest_left_out_for_their_coupling": ["torsion of OH on Si", "skeletal bend at Si on four O", "symmetric Si–O stretch of O on C and Si"], "agreement": "rev-vdW-DF2's wavenumbers lie a mean 2.9% below r²SCAN+rVV10's, and it agrees on the order of 41 of 41 pairs of bands 20 to 200 cm⁻¹ apart. PBEsol's wavenumbers lie a mean 2.4% below r²SCAN+rVV10's, and it agrees on the order of 41 of 41 pairs of bands 20 to 200 cm⁻¹ apart."}, "difference_spectrum": {"about": "r²SCAN+rVV10's harmonic spectrum of the moving groups alone, after the step less before, for a field along the normal, with Gaussian lines 20 cm⁻¹ wide at half height. These are its largest peaks above 1140 cm⁻¹ that come from the bands given, each as the km/mol of one line of the same height. A band that only shifts makes a loss beside a gain, though one of the two can be too low or too weak to be listed. Gases aren't included. Nor are any groups that were held, whose intensities can change by as much or more, as an adsorbate screens or turns them.", "peaks": [{"per_cm": 3773, "mostly": "O–H stretch of weakly hydrogen-bonded OH on Si"}, {"per_cm": 3725, "mostly": "O–H stretch of weakly hydrogen-bonded OH on Si"}, {"per_cm": 3696, "mostly": "O–H stretch of weakly hydrogen-bonded OH on Si"}, {"per_cm": 3620, "mostly": "O–H stretch of hydrogen-bonded OH on Si"}, {"per_cm": 3571, "mostly": "O–H stretch of hydrogen-bonded OH on Si"}, {"per_cm": 3337, "mostly": "O–H stretch of hydrogen-bonded OH on Si"}, {"per_cm": 3110, "gain": 23, "mostly": "antisymmetric C–H stretch of CH₃ on O"}, {"per_cm": 3017, "gain": 35, "mostly": "symmetric C–H stretch of CH₃ on O"}, {"per_cm": 1483, "gain": 12, "mostly": "antisymmetric deformation of CH₃ on O"}, {"per_cm": 1207, "gain": 4.1, "mostly": "rock of CH₃ on O"}, {"per_cm": 1160, "mostly": "antisymmetric Si–O stretch of O on two Si"}], "held_groups": "By PBEsol's forces in fields of ±0.1 V/Å, and with each bond as a local mode, the held bonds' stretches' summed normal intensity goes from 14 to 12 km/mol for 3 O–H."}, "run_times": ["r²SCAN+rVV10 relaxation in VASP, after a rough warm-up in PBEsol, 2 runs (112 to 127 atoms): 509 to 1,707 s each on 32 vCPUs (AMD EPYC).", "r²SCAN+rVV10 force constants and dipole derivatives by finite differences in VASP, after a rough warm-up in PBEsol, 16 runs (112 to 127 atoms): 931 to 6,120 s each on 32 vCPUs (AMD EPYC, Intel Xeon).", "rev-vdW-DF2 relaxation in VASP, after a rough warm-up in PBEsol, 2 runs (112 to 127 atoms): 1,349 to 1,398 s each on 16 vCPUs (AMD EPYC).", "rev-vdW-DF2 force constants and dipole derivatives by finite differences in VASP, after a rough warm-up in PBEsol, 11 runs (112 to 127 atoms): 891 to 6,561 s each on 16 vCPUs (AMD EPYC).", "PBEsol relaxation in VASP, after a rough warm-up in PBEsol, 2 runs (112 to 127 atoms): 649 to 1,933 s each on 16 vCPUs (AMD EPYC, Intel Xeon).", "PBEsol force constants and dipole derivatives by finite differences in VASP, after a rough warm-up in PBEsol, 11 runs (112 to 127 atoms): 567 to 2,337 s each on 16 vCPUs (AMD EPYC, Intel Xeon).", "PBEsol Born charges by perturbation theory in VASP, after a rough warm-up in PBEsol, 2 runs (112 to 127 atoms): 2,656 to 3,364 s each on 16 vCPUs (AMD EPYC, Intel Xeon).", "PBEsol forces in two fields along the normal in VASP, after a rough warm-up in PBEsol, 2 runs (112 to 127 atoms): 276 to 534 s each on 16 vCPUs (AMD EPYC)."]}